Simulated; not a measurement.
{"formula": "CsCoSbCl6", "space_group": "P312", "property": "magnetic ordering temperature, exchange couplings and magnons", "method": {"name": "r²SCAN+U+rVV10 (U = 2.3 eV on Co) fit to collinear orders' energies, with a classical Monte Carlo", "program": "The DFT code and UppASD 6.0.2", "known_error": "On oxides and fluorides with a U it was mostly too low, and came within a quarter of the measured ordering temperature for 7 of 9 in our first test but only 1 of 11 in a second, where it gave 0.1 to 2 times the measured one, and it was far too high for a ferromagnetic iodide."}, "notes": ["These values belong to the calculated collinear order, which may well not be the real one, and another order would have others.", "The couplings are from the energies of collinear orders, with the relaxed crystal held. 10 runs were made, in cells of up to 36 atoms. The k-meshes have 12 to 32 points.", "The values leave out spin–orbit coupling.", "The remaining notes are on the crystal's structure and ground state.", "In our tests on five chlorides and bromides, the gap in r²SCAN with a U was up to 1.5 eV too narrow.", "r²SCAN+U+rVV10 can choose the wrong magnetic order, or give one to a crystal that really has none."], "caution": "Some of these results are doubtful; see the notes after them.", "structure": {"cell": {"a": 6.618, "c": 7.747}, "sites": [["Cs", "1a", 0, 0, 0], ["Co", "1d", "1/3", "2/3", 0.5], ["Sb", "1f", "2/3", "1/3", 0.5], ["Cl", "6l", 0.0229, 0.3743, 0.6858]], "relaxed_in": "r²SCAN+U+rVV10 (U = 2.3 eV on Co)", "starting_structure": "a calculated one from the Alexandria database"}, "values": {"curie_temperature_K": null}, "ground_state": {"method": "r²SCAN+U+rVV10", "program": "dft", "energy_above_hull_meV_per_atom": 72, "magnetic_order": "ferromagnetic", "kind_of_order_is_decided_in_this_method": false}, "notes_on_the_results": {"notes": ["The fit is too poor for any of the figures below to be given as a value. Such a misfit comes from couplings of more than two spins, from orbitals that are filled differently in different orders, or from longer couplings than could be fitted.", "They are fitted to E = −Σ J e·e over pairs of unit vectors, so a positive J favours parallel spins. There are 2 couplings, out to 7.7 Å, which take in those of longer bonds. The fit misses the energies by 0.01 meV per spin, where those energies span 0.04 meV per spin. The spins are Co 3.0 μB, by the orders' net moments.", "No coupling reaches 0.01 meV, so its spins are as good as free, and there are no values.", "The remaining notes are on the crystal's structure and ground state.", "The magnetic order is undecided, since the lowest states are too close to rank with confidence."]}, "run_times": {"this_property": ["r²SCAN+U+rVV10 single point, 10 runs (spin-polarised): from 16 s (18 atoms, 32 k-points) to 51 s (36 atoms, 12 k-points) on 16 vCPUs (Intel Xeon), summing to 5.8 min."]}}